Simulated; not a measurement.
{"formula": "ScCoRuGe", "space_group": "F-43m", "property": "relaxed structure and formation energy", "method": {"name": "r²SCAN", "program": "dft", "known_error": "On alloys and other crystals with few anions or none in our tests, it missed measured formation enthalpies by 0.05 eV per atom and volumes by 1.5% on average. Its competing phases and elements may have used any of our builds. Put on one zero, their energies agreed within 0.13 meV per atom in nine of ten, but about one magnetic run in fifty ended in another state."}, "notes": ["A learned potential took the relaxation's first steps, and DFT finished it. No distortion of lower symmetry was looked for, except any that an order of spins or orbitals brings, so the crystal may be unstable against one.", "The hull is built from a list of measured and predicted phases of these elements, in the same method. Most of those were relaxed by a learned potential and then loosely by DFT, which in a few left the potential's cell as it was.", "In our tests the cohesive energies of 22 transition metals missed by 0.4 eV per atom on average, and a compound carries its elements' errors in proportion.", "The states at the Fermi level are averaged over about 0.1 eV.", "Our list of phases has no other structure of this formula, so none was compared.", "r²SCAN puts the magnetic metals Cr, Fe and Co too low in energy beside many of their compounds, so one that has been made can seem unstable, most of all where that element is among its competing phases. In our tests, the formation energies of CoSb, Co₂P, Zr₂Co, HfCo₂, FeGe, FeSi and Cr₃Si lay about 0.1 to 0.2 eV per atom above measured ones, but those of Pt's alloys with Cr or Fe (CrPt₃, FePt, FePt₃ and Fe₃Pt) lay about as far below."], "values": {"formation_energy_eV_per_atom": -0.474, "energy_above_hull_meV_per_atom": 163, "cohesive_energy_eV_per_atom": 5.21, "band_gap_eV": 0.0, "states_at_fermi_level_per_eV_per_atom": 0.1, "unenhanced_sommerfeld_coefficient_mJ_per_K2_per_mol_of_atoms": 0.23, "density_g_per_cm3": 8.4, "volume_Å3_per_atom": 13.72, "magnetic_order": "none", "dimensions_of_bonding": 3, "is_polar": false, "nearest_neighbours_Å": {"Co–Ge": 2.61, "Sc–Co": 2.61, "Sc–Ru": 2.61}, "neighbours": {"Sc": "4 Co at 2.61 Å, 4 Ru at 2.61 Å and 6 Ge at 3.02 Å", "Co": "4 Ge at 2.61 Å, 4 Sc at 2.61 Å and 6 Ru at 3.02 Å", "Ru": "4 Sc at 2.61 Å, 4 Ge at 2.61 Å and 6 Co at 3.02 Å", "Ge": "4 Co at 2.61 Å, 4 Ru at 2.61 Å and 6 Sc at 3.02 Å"}, "lowest_mixture_of_other_formulas": [{"formula": "ScRuGe", "space_group": "P-62m", "share_of_atoms": 0.75, "formation_energy_eV_per_atom": -0.849, "structure_is_from": "the Materials Project"}, {"formula": "Co", "share_of_atoms": 0.25}], "energy_above_that_mixture_meV_per_atom": 163}, "structure": {"cell": {"a": 6.032}, "sites": [["Sc", "4a", 0, 0, 0], ["Co", "4c", 0.25, 0.25, 0.25], ["Ru", "4d", 0.75, 0.75, 0.75], ["Ge", "4b", 0.5, 0.5, 0.5]], "relaxed_in": "r²SCAN", "before_relaxation": {"source": "a calculated one from the Open Quantum Materials Database", "space_group": "F-43m", "cell": {"a": 6.08}, "sites": [["Sc", "4a", 0, 0, 0], ["Co", "4c", 0.25, 0.25, 0.25], ["Ru", "4d", 0.75, 0.75, 0.75], ["Ge", "4b", 0.5, 0.5, 0.5]]}}, "notes_on_the_results": {"notes": ["The formation energy is relative to hcp Sc (ferromagnetic in r²SCAN, unlike the real metal; the moments lower that metal by about 40 meV per Sc atom), ferromagnetic fcc Co (lower in r²SCAN than its usual form), hcp Ru and diamond Ge.", "Weak moments appear on a coarse mesh of k-points, but not on the finest.", "It has no gap, as the valence and conduction bands overlap, by at least 0.45 eV."]}, "run_times": {"relaxation_and_ground_state": ["The learned potential PET-OMat, first guess at the structure, which DFT may not use (4 atoms): 7 s on 4 vCPUs (AMD EPYC).", "r²SCAN single point, 4 runs (4 atoms): from 5 s to 9 s (both of those: 8×8×8 k-mesh, spin-polarised, light settings) on 4 vCPUs (AMD EPYC), summing to 28 s.", "r²SCAN relaxation, 2 runs (4 atoms, 4 steps): 16 s (9×9×9 k-mesh, spin-polarised) and 21 s (16×16×16 k-mesh) on 4 vCPUs (AMD EPYC).", "r²SCAN relaxation, 2 runs (4 atoms, 16×16×16 k-mesh, spin-polarised, 4 steps): 15 to 21 s each on 16 vCPUs (AMD EPYC).", "r²SCAN single point with band energies, 3 runs (4 atoms, 9×9×9 k-mesh): from 6 s (bands at 8 k-points) to 11 s (bands at 413 k-points) on 4 vCPUs (AMD EPYC), summing to 26 s.", "Together these used 16 vCPU-minutes."]}}